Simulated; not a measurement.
{"series": "exchange with a surface group, as the face changes (reaction: SiH₂Cl₂(g) + H* → SiH₂Cl* + HCl(g); crystal: 4H-SiC; cover of the other sites: H)", "what_changes": "the face", "about": "These values are gathered from the members' own records, and the series may have further members that aren't given here. A pair of members is compared in the methods that have both. The methods disagree on it if two put it in opposite orders, each by more than any stated margin, and it's otherwise too close to tell if one is within that margin. Signs are counted likewise. A percentage is null where the mean size is within the margin. Agreement between methods doesn't show that they're right.", "quantities": [{"quantity": "the barrier from the lowest earlier minimum on the surface to the saddle, in eV", "methods_and_checks": [{"for": ["(000-1) with bilayer steps, at a surface Si atom at a step's edge", "(0001), at a surface Si atom"], "about": "Plane-wave PAW DFT on slabs in the DFT code, with no zero-point terms. A learned potential proposed the structures, r²SCAN+rVV10 converged them, and any other method is a single point on those. This sort of step hasn't been checked against measurements. Where 17 of our saddles' energies from the gas were set against experiments, mostly for small molecules on silicon and metals, r²SCAN+rVV10 was off by 0.38 eV on average (70% of their mean size), and too low in 16. On the same structures the error was 0.30 eV (55%) in rev-vdW-DF2, 0.28 eV (51%) in RPBE. RPBE has no dispersion term, so can put a state that dispersion binds, as it does a large adsorbed molecule, far too high. The methods' agreement is therefore also counted without it. A value “on a cluster” is a hybrid's on the slab, corrected to the named method on a cluster that is cut from it, and so isn't independent of that hybrid's."}, {"for": ["(0001) with bilayer steps, at a surface C atom at a step's edge"], "about": "Plane-wave PAW DFT on slabs in the DFT code, with no zero-point terms. A learned potential proposed the structures, r²SCAN+rVV10 converged them, and any other method is a single point on those. This sort of step hasn't been checked against measurements. Where 17 of our saddles' energies from the gas were set against experiments, mostly for small molecules on silicon and metals, r²SCAN+rVV10 was off by 0.38 eV on average (70% of their mean size), and too low in 16. On the same structures the error was 0.30 eV (55%) in rev-vdW-DF2, 0.28 eV (51%) in RPBE. RPBE has no dispersion term, so can put a state that dispersion binds, as it does a large adsorbed molecule, far too high. The methods' agreement is therefore also counted without it."}], "members": [{"member": "(000-1) with bilayer steps, at a surface Si atom at a step's edge", "note": "Its own record lists a doubt.", "r²SCAN+rVV10": 2.45, "CCSD(T) on a cluster": 2.86, "HSE06-D3(BJ)": 2.45, "rev-vdW-DF2": 2.32, "RPBE": 2.59, "ωB97M-V": 2.81}, {"member": "(0001) with bilayer steps, at a surface C atom at a step's edge", "r²SCAN+rVV10": 3.46, "HSE06-D3(BJ)": 3.36, "rev-vdW-DF2": 3.3, "RPBE": 3.32, "ωB97M-V": 3.56}, {"member": "(0001), at a surface Si atom", "r²SCAN+rVV10": 3.01, "CCSD(T) on a cluster": 3.35, "HSE06-D3(BJ)": 2.88, "rev-vdW-DF2": 2.87, "RPBE": 3.41, "ωB97M-V": 3.33}], "agreement": {"margin": 0.03, "all methods but CCSD(T) on a cluster and RPBE": {"on_each_member's_sign": {"agree": 3, "disagree": 0}, "on_each_pair's_order": {"agree": 3, "disagree": 0}}, "all methods": {"on_each_member's_sign": {"agree": 3, "disagree": 0}, "on_each_pair's_order": {"agree": 2, "disagree": 1}}, "HSE06-D3(BJ) against r²SCAN+rVV10": {"on_each_member's_sign": {"agree": 3, "disagree": 0}, "on_each_pair's_order": {"agree": 3, "disagree": 0}, "mean_difference": -0.0767, "mean_absolute_difference_as_percent_of_the_mean_size": 2.6, "mean_absolute_difference_in_changes_between_members_as_percent_of_their_mean_size": 12.9}, "rev-vdW-DF2 against r²SCAN+rVV10": {"on_each_member's_sign": {"agree": 3, "disagree": 0}, "on_each_pair's_order": {"agree": 3, "disagree": 0}, "mean_difference": -0.143, "mean_absolute_difference_as_percent_of_the_mean_size": 4.8, "mean_absolute_difference_in_changes_between_members_as_percent_of_their_mean_size": 3.0}, "ωB97M-V against r²SCAN+rVV10": {"on_each_member's_sign": {"agree": 3, "disagree": 0}, "on_each_pair's_order": {"agree": 3, "disagree": 0}, "mean_difference": 0.26, "mean_absolute_difference_as_percent_of_the_mean_size": 8.7, "mean_absolute_difference_in_changes_between_members_as_percent_of_their_mean_size": 25.7}, "RPBE against r²SCAN+rVV10": {"on_each_member's_sign": {"agree": 3, "disagree": 0}, "on_each_pair's_order": {"agree": 2, "disagree": 1}, "mean_difference": 0.133, "mean_absolute_difference_as_percent_of_the_mean_size": 7.6, "mean_absolute_difference_in_changes_between_members_as_percent_of_their_mean_size": 53.5}, "CCSD(T) on a cluster against r²SCAN+rVV10": {"on_each_member's_sign": {"agree": 2, "disagree": 0}, "on_each_pair's_order": {"agree": 1, "disagree": 0}, "mean_difference": 0.375, "mean_absolute_difference_as_percent_of_the_mean_size": 13.7, "mean_absolute_difference_in_changes_between_members_as_percent_of_their_mean_size": 12.5}}}, {"quantity": "the largest rise on the whole way from the reactants to the products, any desorption included, in eV", "methods_and_checks": [{"for": ["(000-1) with bilayer steps, at a surface Si atom at a step's edge", "(0001), at a surface Si atom"], "about": "Plane-wave PAW DFT on slabs in the DFT code, with no zero-point terms. A learned potential proposed the structures, r²SCAN+rVV10 converged them, and any other method is a single point on those. This sort of step hasn't been checked against measurements. Where 17 of our saddles' energies from the gas were set against experiments, mostly for small molecules on silicon and metals, r²SCAN+rVV10 was off by 0.38 eV on average (70% of their mean size), and too low in 16. On the same structures the error was 0.30 eV (55%) in rev-vdW-DF2, 0.28 eV (51%) in RPBE. RPBE has no dispersion term, so can put a state that dispersion binds, as it does a large adsorbed molecule, far too high. The methods' agreement is therefore also counted without it. A value “on a cluster” is a hybrid's on the slab, corrected to the named method on a cluster that is cut from it, and so isn't independent of that hybrid's."}, {"for": ["(0001) with bilayer steps, at a surface C atom at a step's edge"], "about": "Plane-wave PAW DFT on slabs in the DFT code, with no zero-point terms. A learned potential proposed the structures, r²SCAN+rVV10 converged them, and any other method is a single point on those. This sort of step hasn't been checked against measurements. Where 17 of our saddles' energies from the gas were set against experiments, mostly for small molecules on silicon and metals, r²SCAN+rVV10 was off by 0.38 eV on average (70% of their mean size), and too low in 16. On the same structures the error was 0.30 eV (55%) in rev-vdW-DF2, 0.28 eV (51%) in RPBE. RPBE has no dispersion term, so can put a state that dispersion binds, as it does a large adsorbed molecule, far too high. The methods' agreement is therefore also counted without it."}], "members": [{"member": "(000-1) with bilayer steps, at a surface Si atom at a step's edge", "note": "Its own record lists a doubt.", "r²SCAN+rVV10": 2.45, "CCSD(T) on a cluster": 2.86, "HSE06-D3(BJ)": 2.45, "rev-vdW-DF2": 2.32, "RPBE": 2.77, "ωB97M-V": 2.81}, {"member": "(0001) with bilayer steps, at a surface C atom at a step's edge", "r²SCAN+rVV10": 3.46, "HSE06-D3(BJ)": 3.36, "rev-vdW-DF2": 3.3, "RPBE": 3.49, "ωB97M-V": 3.56}, {"member": "(0001), at a surface Si atom", "r²SCAN+rVV10": 3.01, "CCSD(T) on a cluster": 3.35, "HSE06-D3(BJ)": 2.88, "rev-vdW-DF2": 2.87, "RPBE": 3.52, "ωB97M-V": 3.33}], "agreement": {"margin": 0.03, "all methods but CCSD(T) on a cluster and RPBE": {"on_each_member's_sign": {"agree": 3, "disagree": 0}, "on_each_pair's_order": {"agree": 3, "disagree": 0}}, "all methods": {"on_each_member's_sign": {"agree": 3, "disagree": 0}, "on_each_pair's_order": {"agree": 2, "disagree": 0, "too_close_to_tell": 1}}, "HSE06-D3(BJ) against r²SCAN+rVV10": {"on_each_member's_sign": {"agree": 3, "disagree": 0}, "on_each_pair's_order": {"agree": 3, "disagree": 0}, "mean_difference": -0.0767, "mean_absolute_difference_as_percent_of_the_mean_size": 2.6, "mean_absolute_difference_in_changes_between_members_as_percent_of_their_mean_size": 12.9}, "rev-vdW-DF2 against r²SCAN+rVV10": {"on_each_member's_sign": {"agree": 3, "disagree": 0}, "on_each_pair's_order": {"agree": 3, "disagree": 0}, "mean_difference": -0.143, "mean_absolute_difference_as_percent_of_the_mean_size": 4.8, "mean_absolute_difference_in_changes_between_members_as_percent_of_their_mean_size": 3.0}, "ωB97M-V against r²SCAN+rVV10": {"on_each_member's_sign": {"agree": 3, "disagree": 0}, "on_each_pair's_order": {"agree": 3, "disagree": 0}, "mean_difference": 0.26, "mean_absolute_difference_as_percent_of_the_mean_size": 8.7, "mean_absolute_difference_in_changes_between_members_as_percent_of_their_mean_size": 25.7}, "RPBE against r²SCAN+rVV10": {"on_each_member's_sign": {"agree": 3, "disagree": 0}, "on_each_pair's_order": {"agree": 2, "disagree": 0, "too_close_to_tell": 1}, "mean_difference": 0.287, "mean_absolute_difference_as_percent_of_the_mean_size": 9.6, "mean_absolute_difference_in_changes_between_members_as_percent_of_their_mean_size": 47.5}, "CCSD(T) on a cluster against r²SCAN+rVV10": {"on_each_member's_sign": {"agree": 2, "disagree": 0}, "on_each_pair's_order": {"agree": 1, "disagree": 0}, "mean_difference": 0.375, "mean_absolute_difference_as_percent_of_the_mean_size": 13.7, "mean_absolute_difference_in_changes_between_members_as_percent_of_their_mean_size": 12.5}}}, {"quantity": "the saddle's energy from the gas, in eV", "methods_and_checks": [{"for": ["(000-1) with bilayer steps, at a surface Si atom at a step's edge", "(0001), at a surface Si atom"], "about": "Plane-wave PAW DFT on slabs in the DFT code, with no zero-point terms. A learned potential proposed the structures, r²SCAN+rVV10 converged them, and any other method is a single point on those. This sort of step hasn't been checked against measurements. Where 17 of our saddles' energies from the gas were set against experiments, mostly for small molecules on silicon and metals, r²SCAN+rVV10 was off by 0.38 eV on average (70% of their mean size), and too low in 16. On the same structures the error was 0.30 eV (55%) in rev-vdW-DF2, 0.28 eV (51%) in RPBE. RPBE has no dispersion term, so can put a state that dispersion binds, as it does a large adsorbed molecule, far too high. The methods' agreement is therefore also counted without it. A value “on a cluster” is a hybrid's on the slab, corrected to the named method on a cluster that is cut from it, and so isn't independent of that hybrid's."}, {"for": ["(0001) with bilayer steps, at a surface C atom at a step's edge"], "about": "Plane-wave PAW DFT on slabs in the DFT code, with no zero-point terms. A learned potential proposed the structures, r²SCAN+rVV10 converged them, and any other method is a single point on those. This sort of step hasn't been checked against measurements. Where 17 of our saddles' energies from the gas were set against experiments, mostly for small molecules on silicon and metals, r²SCAN+rVV10 was off by 0.38 eV on average (70% of their mean size), and too low in 16. On the same structures the error was 0.30 eV (55%) in rev-vdW-DF2, 0.28 eV (51%) in RPBE. RPBE has no dispersion term, so can put a state that dispersion binds, as it does a large adsorbed molecule, far too high. The methods' agreement is therefore also counted without it."}], "members": [{"member": "(000-1) with bilayer steps, at a surface Si atom at a step's edge", "note": "Its own record lists a doubt.", "r²SCAN+rVV10": 2.09, "CCSD(T) on a cluster": 2.43, "HSE06-D3(BJ)": 1.92, "rev-vdW-DF2": 1.95, "RPBE": 2.77, "ωB97M-V": 2.37}, {"member": "(0001) with bilayer steps, at a surface C atom at a step's edge", "r²SCAN+rVV10": 3.16, "HSE06-D3(BJ)": 2.91, "rev-vdW-DF2": 2.99, "RPBE": 3.49, "ωB97M-V": 3.18}, {"member": "(0001), at a surface Si atom", "r²SCAN+rVV10": 2.81, "CCSD(T) on a cluster": 3.1, "HSE06-D3(BJ)": 2.56, "rev-vdW-DF2": 2.67, "RPBE": 3.52, "ωB97M-V": 3.07}], "agreement": {"margin": 0.03, "all methods but CCSD(T) on a cluster and RPBE": {"on_each_member's_sign": {"agree": 3, "disagree": 0}, "on_each_pair's_order": {"agree": 3, "disagree": 0}}, "all methods": {"on_each_member's_sign": {"agree": 3, "disagree": 0}, "on_each_pair's_order": {"agree": 2, "disagree": 0, "too_close_to_tell": 1}}, "HSE06-D3(BJ) against r²SCAN+rVV10": {"on_each_member's_sign": {"agree": 3, "disagree": 0}, "on_each_pair's_order": {"agree": 3, "disagree": 0}, "mean_difference": -0.223, "mean_absolute_difference_as_percent_of_the_mean_size": 8.3, "mean_absolute_difference_in_changes_between_members_as_percent_of_their_mean_size": 7.5}, "rev-vdW-DF2 against r²SCAN+rVV10": {"on_each_member's_sign": {"agree": 3, "disagree": 0}, "on_each_pair's_order": {"agree": 3, "disagree": 0}, "mean_difference": -0.15, "mean_absolute_difference_as_percent_of_the_mean_size": 5.6, "mean_absolute_difference_in_changes_between_members_as_percent_of_their_mean_size": 2.8}, "ωB97M-V against r²SCAN+rVV10": {"on_each_member's_sign": {"agree": 3, "disagree": 0}, "on_each_pair's_order": {"agree": 3, "disagree": 0}, "mean_difference": 0.187, "mean_absolute_difference_as_percent_of_the_mean_size": 6.9, "mean_absolute_difference_in_changes_between_members_as_percent_of_their_mean_size": 24.3}, "RPBE against r²SCAN+rVV10": {"on_each_member's_sign": {"agree": 3, "disagree": 0}, "on_each_pair's_order": {"agree": 2, "disagree": 0, "too_close_to_tell": 1}, "mean_difference": 0.573, "mean_absolute_difference_as_percent_of_the_mean_size": 21.3, "mean_absolute_difference_in_changes_between_members_as_percent_of_their_mean_size": 35.5}, "CCSD(T) on a cluster against r²SCAN+rVV10": {"on_each_member's_sign": {"agree": 2, "disagree": 0}, "on_each_pair's_order": {"agree": 1, "disagree": 0}, "mean_difference": 0.315, "mean_absolute_difference_as_percent_of_the_mean_size": 12.9, "mean_absolute_difference_in_changes_between_members_as_percent_of_their_mean_size": 6.9}}}, {"quantity": "the adsorption energy, in eV", "methods_and_checks": [{"for": ["(000-1) with bilayer steps, at a surface Si atom at a step's edge", "(0001), at a surface Si atom"], "about": "Plane-wave PAW DFT on slabs in the DFT code, with no zero-point terms. A learned potential proposed the structures, r²SCAN+rVV10 converged them, and any other method is a single point on those. This sort of step hasn't been checked against measurements. Where 17 of our saddles' energies from the gas were set against experiments, mostly for small molecules on silicon and metals, r²SCAN+rVV10 was off by 0.38 eV on average (70% of their mean size), and too low in 16. On the same structures the error was 0.30 eV (55%) in rev-vdW-DF2, 0.28 eV (51%) in RPBE. RPBE has no dispersion term, so can put a state that dispersion binds, as it does a large adsorbed molecule, far too high. The methods' agreement is therefore also counted without it. A value “on a cluster” is a hybrid's on the slab, corrected to the named method on a cluster that is cut from it, and so isn't independent of that hybrid's."}, {"for": ["(0001) with bilayer steps, at a surface C atom at a step's edge"], "about": "Plane-wave PAW DFT on slabs in the DFT code, with no zero-point terms. A learned potential proposed the structures, r²SCAN+rVV10 converged them, and any other method is a single point on those. This sort of step hasn't been checked against measurements. Where 17 of our saddles' energies from the gas were set against experiments, mostly for small molecules on silicon and metals, r²SCAN+rVV10 was off by 0.38 eV on average (70% of their mean size), and too low in 16. On the same structures the error was 0.30 eV (55%) in rev-vdW-DF2, 0.28 eV (51%) in RPBE. RPBE has no dispersion term, so can put a state that dispersion binds, as it does a large adsorbed molecule, far too high. The methods' agreement is therefore also counted without it."}], "members": [{"member": "(000-1) with bilayer steps, at a surface Si atom at a step's edge", "note": "Its own record lists a doubt.", "r²SCAN+rVV10": -0.35, "CCSD(T) on a cluster": -0.44, "HSE06-D3(BJ)": -0.52, "rev-vdW-DF2": -0.36, "RPBE": 0.18, "ωB97M-V": -0.44}, {"member": "(0001) with bilayer steps, at a surface C atom at a step's edge", "r²SCAN+rVV10": -0.3, "HSE06-D3(BJ)": -0.45, "rev-vdW-DF2": -0.31, "RPBE": 0.17, "ωB97M-V": -0.38}, {"member": "(0001), at a surface Si atom", "r²SCAN+rVV10": -0.2, "CCSD(T) on a cluster": -0.25, "HSE06-D3(BJ)": -0.32, "rev-vdW-DF2": -0.2, "RPBE": 0.1, "ωB97M-V": -0.26}], "agreement": {"margin": 0.03, "all methods but CCSD(T) on a cluster and RPBE": {"on_each_member's_sign": {"agree": 3, "disagree": 0}, "on_each_pair's_order": {"agree": 3, "disagree": 0}}, "all methods": {"on_each_member's_sign": {"agree": 0, "disagree": 3}, "on_each_pair's_order": {"agree": 0, "disagree": 2, "too_close_to_tell": 1}}, "HSE06-D3(BJ) against r²SCAN+rVV10": {"on_each_member's_sign": {"agree": 3, "disagree": 0}, "on_each_pair's_order": {"agree": 3, "disagree": 0}, "mean_difference": -0.147, "mean_absolute_difference_as_percent_of_the_mean_size": 51.8, "mean_absolute_difference_in_changes_between_members_as_percent_of_their_mean_size": 33.3}, "rev-vdW-DF2 against r²SCAN+rVV10": {"on_each_member's_sign": {"agree": 3, "disagree": 0}, "on_each_pair's_order": {"agree": 3, "disagree": 0}, "mean_difference": -0.00667, "mean_absolute_difference_as_percent_of_the_mean_size": 2.4, "mean_absolute_difference_in_changes_between_members_as_percent_of_their_mean_size": 6.7}, "ωB97M-V against r²SCAN+rVV10": {"on_each_member's_sign": {"agree": 3, "disagree": 0}, "on_each_pair's_order": {"agree": 3, "disagree": 0}, "mean_difference": -0.0767, "mean_absolute_difference_as_percent_of_the_mean_size": 27.1, "mean_absolute_difference_in_changes_between_members_as_percent_of_their_mean_size": 20.0}, "RPBE against r²SCAN+rVV10": {"on_each_member's_sign": {"agree": 0, "disagree": 3}, "on_each_pair's_order": {"agree": 0, "disagree": 2, "too_close_to_tell": 1}, "mean_difference": 0.433, "mean_absolute_difference_as_percent_of_the_mean_size": 152.9, "mean_absolute_difference_in_changes_between_members_as_percent_of_their_mean_size": 153.3}, "CCSD(T) on a cluster against r²SCAN+rVV10": {"on_each_member's_sign": {"agree": 2, "disagree": 0}, "on_each_pair's_order": {"agree": 1, "disagree": 0}, "mean_difference": -0.07, "mean_absolute_difference_as_percent_of_the_mean_size": 25.5, "mean_absolute_difference_in_changes_between_members_as_percent_of_their_mean_size": 26.7}}}, {"quantity": "the reaction energy, in eV", "methods_and_checks": [{"for": ["(000-1) with bilayer steps, at a surface Si atom at a step's edge", "(0001), at a surface Si atom"], "about": "Plane-wave PAW DFT on slabs in the DFT code, with no zero-point terms. A learned potential proposed the structures, r²SCAN+rVV10 converged them, and any other method is a single point on those. This sort of step hasn't been checked against measurements. Where 17 of our saddles' energies from the gas were set against experiments, mostly for small molecules on silicon and metals, r²SCAN+rVV10 was off by 0.38 eV on average (70% of their mean size), and too low in 16. On the same structures the error was 0.30 eV (55%) in rev-vdW-DF2, 0.28 eV (51%) in RPBE. RPBE has no dispersion term, so can put a state that dispersion binds, as it does a large adsorbed molecule, far too high. The methods' agreement is therefore also counted without it. A value “on a cluster” is a hybrid's on the slab, corrected to the named method on a cluster that is cut from it, and so isn't independent of that hybrid's."}, {"for": ["(0001) with bilayer steps, at a surface C atom at a step's edge"], "about": "Plane-wave PAW DFT on slabs in the DFT code, with no zero-point terms. A learned potential proposed the structures, r²SCAN+rVV10 converged them, and any other method is a single point on those. This sort of step hasn't been checked against measurements. Where 17 of our saddles' energies from the gas were set against experiments, mostly for small molecules on silicon and metals, r²SCAN+rVV10 was off by 0.38 eV on average (70% of their mean size), and too low in 16. On the same structures the error was 0.30 eV (55%) in rev-vdW-DF2, 0.28 eV (51%) in RPBE. RPBE has no dispersion term, so can put a state that dispersion binds, as it does a large adsorbed molecule, far too high. The methods' agreement is therefore also counted without it."}], "members": [{"member": "(000-1) with bilayer steps, at a surface Si atom at a step's edge", "note": "Its own record lists a doubt.", "r²SCAN+rVV10": 0.92, "CCSD(T) on a cluster": 0.85, "HSE06-D3(BJ)": 0.65, "rev-vdW-DF2": 0.82, "RPBE": 1.17, "ωB97M-V": 0.89}, {"member": "(0001) with bilayer steps, at a surface C atom at a step's edge", "r²SCAN+rVV10": 1.21, "HSE06-D3(BJ)": 0.94, "rev-vdW-DF2": 1.13, "RPBE": 1.68, "ωB97M-V": 1.08}, {"member": "(0001), at a surface Si atom", "r²SCAN+rVV10": 1.15, "CCSD(T) on a cluster": 1.03, "HSE06-D3(BJ)": 0.84, "rev-vdW-DF2": 1.04, "RPBE": 1.42, "ωB97M-V": 1.09}], "agreement": {"margin": 0.03, "all methods but CCSD(T) on a cluster and RPBE": {"on_each_member's_sign": {"agree": 3, "disagree": 0}, "on_each_pair's_order": {"agree": 2, "disagree": 0, "too_close_to_tell": 1}}, "all methods": {"on_each_member's_sign": {"agree": 3, "disagree": 0}, "on_each_pair's_order": {"agree": 2, "disagree": 0, "too_close_to_tell": 1}}, "HSE06-D3(BJ) against r²SCAN+rVV10": {"on_each_member's_sign": {"agree": 3, "disagree": 0}, "on_each_pair's_order": {"agree": 3, "disagree": 0}, "mean_difference": -0.283, "mean_absolute_difference_as_percent_of_the_mean_size": 25.9, "mean_absolute_difference_in_changes_between_members_as_percent_of_their_mean_size": 13.8}, "rev-vdW-DF2 against r²SCAN+rVV10": {"on_each_member's_sign": {"agree": 3, "disagree": 0}, "on_each_pair's_order": {"agree": 3, "disagree": 0}, "mean_difference": -0.0967, "mean_absolute_difference_as_percent_of_the_mean_size": 8.8, "mean_absolute_difference_in_changes_between_members_as_percent_of_their_mean_size": 10.3}, "ωB97M-V against r²SCAN+rVV10": {"on_each_member's_sign": {"agree": 3, "disagree": 0}, "on_each_pair's_order": {"agree": 2, "disagree": 0, "too_close_to_tell": 1}, "mean_difference": -0.0733, "mean_absolute_difference_as_percent_of_the_mean_size": 6.7, "mean_absolute_difference_in_changes_between_members_as_percent_of_their_mean_size": 34.5}, "RPBE against r²SCAN+rVV10": {"on_each_member's_sign": {"agree": 3, "disagree": 0}, "on_each_pair's_order": {"agree": 3, "disagree": 0}, "mean_difference": 0.33, "mean_absolute_difference_as_percent_of_the_mean_size": 30.2, "mean_absolute_difference_in_changes_between_members_as_percent_of_their_mean_size": 75.9}, "CCSD(T) on a cluster against r²SCAN+rVV10": {"on_each_member's_sign": {"agree": 2, "disagree": 0}, "on_each_pair's_order": {"agree": 1, "disagree": 0}, "mean_difference": -0.095, "mean_absolute_difference_as_percent_of_the_mean_size": 9.2, "mean_absolute_difference_in_changes_between_members_as_percent_of_their_mean_size": 21.7}}}]}